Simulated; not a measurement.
{"formula": "Pb3CdCl8", "space_group": "C222", "property": "band gap", "method": {"name": "HSE06, without phonons or spin–orbit coupling, but for the values that name the coupling", "program": "dft", "known_error": "In our tests on ten halides of Tl or Pb, HSE06 without spin–orbit coupling missed the measured gap by 0.3 eV on average, either way."}, "notes": ["The change that spin–orbit coupling makes to the gap is from HSE06 made self-consistent with it.", "In our tests on five halides of Tl or Pb, HSE06's gap with the coupling was 0.4 to 1.0 eV narrower than the measured one.", "Coordinates of k are in the reciprocal axes of the conventional cell."], "values": {"band_gap_eV": 3.61, "gap_type": "direct", "valence_top_at": "Γ", "conduction_bottom_at": "Γ", "least_direct_gap_eV": 3.61, "band_gap_with_spin_orbit_eV": 2.74, "gap_type_with_spin_orbit": "indirect, but nearly direct", "least_direct_gap_with_spin_orbit_eV": 2.75}, "structure": {"cell": {"a": 7.905, "b": 11.919, "c": 8.231}, "sites": [["Pb", "2a", 0, 0, 0], ["Pb", "4k", 0.25, 0.25, 0.7451], ["Cd", "2d", 0, 0, 0.5], ["Cl", "4g", 0, 0.2426, 0], ["Cl", "4h", 0, 0.2209, 0.5], ["Cl", "8l", 0.2364, 0.007, 0.7295]], "relaxed_in": "r²SCAN+rVV10", "starting_structure": "a calculated one from the Alexandria database"}, "ground_state": {"method": "r²SCAN+rVV10", "program": "dft", "energy_above_hull_meV_per_atom": 94, "band_gap_eV": 3.16, "band_gap_with_spin_orbit_eV": 2.3, "magnetic_order": "none"}, "notes_on_the_results": {"notes": ["The conduction bands are as low at the zone-boundary point k = (0, 1, 0), to within 0.01 eV."]}, "run_times": {"this_property": ["HSE06 single point with band energies, 2 runs (12 atoms): 22 s (16 k-points, bands at 1 k-point) and 27 s (3×3×3 k-mesh, bands at 2 k-points) on 16 vCPUs (Intel Xeon).", "HSE06+SOC single point with band energies (12 atoms, 16 k-points, bands at 1 k-point): 80 s on 32 vCPUs (Intel Xeon).", "Together these used 56 vCPU-minutes."]}}